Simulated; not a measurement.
{"formula": "Ca3VCl8", "space_group": "R-3m", "property": "refractive index and optical absorption", "method": {"name": "r²SCAN+U+rVV10 by independent particles, moved to HSE06's gap, without excitons, local fields, phonons or spin–orbit coupling", "program": "dft", "known_error": "We have no test on magnets, and in our tests on 54 other crystals with direct gaps over 1.2 eV, it missed the refractive index measured below the gap by 3% on average."}, "notes": ["In a magnet one shift for all transitions is crude, and those within an ion's own shell, which colour many such crystals, are missing. Local fields would lower the index and the absorption most for light polarised perpendicular to its layers. In our tests on four layered semiconductors, that index less the one within the layers was 0.2 to 0.6 too high, so a large birefringence may be half the real one, and a small one many times too small or of the wrong sign.", "The onsets share the error of HSE06's gap. In our tests on 44 magnetic insulators of 3d metals, HSE06 missed the measured gap, mostly an edge of absorption, by 0.7 eV on average, and was usually too wide.", "The remaining notes are on the crystal's structure and ground state.", "In our tests on five chlorides and bromides, the gap in r²SCAN with a U was up to 1.5 eV too narrow.", "r²SCAN+U+rVV10 can choose the wrong magnetic order, or give one to a crystal that really has none."], "caution": "The crystal's structure or ground state is in some doubt; see the notes after the results.", "values": {"refractive_index_at_long_wavelengths": 1.7, "electronic_permittivity": 2.9, "refractive_index_at_589_nm": 1.73, "refractive_index_at_589_nm_by_polarisation": {"across c": 1.74, "along c": 1.7}, "birefringence_at_long_wavelengths": 0.041, "birefringence_at_589_nm": 0.044, "abbe_number": 46, "onset_of_direct_absorption_at_1_per_μm_eV": 5.18, "onset_above_band_gap_eV": 0.83, "onset_of_direct_absorption_at_10_per_μm_eV": 7.12, "direct_absorption_at_589_nm_per_μm": 0, "efficiency_of_an_ideal_solar_cell_0.5_μm_thick_by_direct_absorption_percent": 0.0}, "structure": {"cell": {"a": 7.927, "c": 17.194}, "sites": [["Ca", "9d", 0.5, 0, 0.5], ["V", "3b", 0, 0, 0.5], ["Cl", "6c", 0, 0, 0.2489], ["Cl", "18h", 0.1552, 0.8448, 0.5805]], "relaxed_in": "r²SCAN+U+rVV10 (U = 1 eV on V)", "starting_structure": "a calculated one from the Alexandria database"}, "ground_state": {"method": "r²SCAN+U+rVV10", "program": "dft", "energy_above_hull_meV_per_atom": 41, "magnetic_order": "antiferromagnetic", "kind_of_order_is_decided_in_this_method": false}, "notes_on_the_results": {"notes": ["Every transition is moved up by 1.09 eV, which makes the least direct gap 4.35 eV, as in HSE06. That is also its band gap.", "The transition across r²SCAN+U+rVV10's least direct gap is forbidden or nearly so: its Kane energy 2|p|²/m is under 0.01 eV. No transition at that point up to 3.0 eV higher has a mean Kane energy of 1 eV.", "Direct absorption that is under 1 per μm, but can still matter in a thick piece, begins at the least direct gap of 4.35 eV.", "Some polarisation reaches 1 per μm at 5.13 eV, and at 6.66 eV all of them do, a spread of 1.52 eV. By axis, it is first reached at 5.15 eV across c and 6.65 eV along c. In between, the strongest absorption falls back to 1.0 per μm, at 6.42 eV.", "Up to 11 eV, the mean ε₂, smoothed by 0.1 eV, has peaks of 4.3 at 8.2 eV and 5.2 at 10.1 eV.", "The remaining notes are on the crystal's structure and ground state.", "The magnetic order is undecided, since the lowest states are too close to rank with confidence. The spins lie 7.3 Å or more apart and hardly couple, so they would be paramagnetic at all but the lowest temperatures.", "The gap depends on the order: in r²SCAN+U+rVV10 and on the same k-points, another state, with a net moment of 3.0 μB per formula unit, has a gap that is 0.10 eV narrower."]}, "run_times": {"this_property": ["HSE06 single point with band energies (24 atoms, 12 k-points, bands at 6 k-points, spin-polarised): 1.9 min on 16 vCPUs (Intel Xeon).", "r²SCAN+U+rVV10 single point with independent-particle optics (24 atoms, 108 k-points, 252 bands, k·p interpolation between the k-points, spin-polarised): 2.9 min on 16 vCPUs (Intel Xeon).", "r²SCAN+U+rVV10 single point with independent-particle optics (24 atoms, 108 k-points, 1 k-point for the optics, 89 empty bands, spin-polarised): 89 s on 16 vCPUs (Intel Xeon).", "Together these used 1.7 vCPU-hours."]}}